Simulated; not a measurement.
{"formula": "GeO2", "space_group": "P4_2/mnm", "property": "relaxed structure and ground state", "method": {"name": "rev-vdW-DF2", "program": "VASP 6.6.1", "in_general": "The crystal is relaxed with density functional theory in VASP, a plane-wave PAW code, using rev-vdW-DF2, a nonlocal van der Waals functional, with spin. DFT starts from a learned potential's guess (PET-MAD or PET-OMat) where that lies near the starting structure, and from the starting structure too where the guess goes far. A few collinear magnetic orders are tried wherever a moment survives, and the relaxation keeps the starting symmetry unless such an order lowers it. All this is at 0 K, for perfectly ordered crystals, without zero-point energy, spin–orbit coupling or a Hubbard U. VASP gives the energies, forces and stresses, and our own optimiser moves the atoms and the cell, with the stress corrected for the finite cutoff."}, "values": {"volume_Å3_per_atom": 9.56, "density_g_per_cm3": 6.06, "formation_energy_eV_per_atom": -1.761, "band_gap_eV": 1.43, "least_direct_gap_eV": 1.43, "magnetic_order": "none"}, "structure": {"cell": {"a": 4.448, "c": 2.899}, "sites": [["Ge", "2a", 0, 0, 0], ["O", "4f", 0.3064, 0.3064, 0]], "relaxed_in": "rev-vdW-DF2", "starting_structure": "a measured one from the Crystallography Open Database", "before_relaxation": {"space_group": "P4_2/mnm", "cell": {"a": 4.397, "c": 2.863}, "sites": [["Ge", "2a", 0, 0, 0], ["O", "4f", 0.3063, 0.3063, 0]]}}, "measured": ["Measured at an unlisted temperature: a = 4.397 Å and c = 2.863 Å (Haines et al., Physics and Chemistry of Minerals, 2000; COD 9006849). The relaxed volume is 3.6% larger. In the measured cell, the relaxed fractional coordinates put every atom within 0.01 Å of its measured place."], "notes_on_the_results": {"notes": ["Relaxed GeO₂: space group P4_2/mnm, 6 atoms in the primitive cell, 9.56 Å³ per atom, 6.06 g/cm³", "Neighbours: Ge has 6 O (4 at 1.89 and 2 at 1.93 Å) [GeO₆ octahedron, angles 80 to 100°]. O has 3 Ge (2 at 1.89 and 1 at 1.93 Å). The shortest Ge–Ge distance is 2.90 Å.", "Formation energy: −1.761 eV per atom, from Ge (space group Fd-3m) and O₂ molecules.", "Magnetism: no moments survive from a start with parallel spins.", "Band gap (rev-vdW-DF2): 1.43 eV, direct, at Γ."]}, "run_times": {"this_calculation": ["VASP, rev-vdW-DF2 single point, 2 runs (6 atoms): 15 s (72 k-points, spin-polarised, light settings) and 36 s (320 k-points) on 16 vCPUs.", "The learned potential PET-OMat, finite-difference Hessian to precondition DFT's relaxation (6 atoms): 11 s on 4 vCPUs (AMD EPYC).", "VASP, rev-vdW-DF2 relaxation (6 atoms, 72 k-points, 3 steps): 37 s on 16 vCPUs (Intel Xeon).", "VASP, rev-vdW-DF2 single point with band energies (6 atoms, 144 k-points, bands at 121 k-points): 31 s on 16 vCPUs (AMD EPYC).", "Together these used 32 vCPU-minutes."]}}